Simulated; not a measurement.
{"formula": "Ca3Cu2Zn2As4", "space_group": "P-3m1", "property": "Seebeck coefficient against doping and temperature", "of": {"carriers": "electrons"}, "method": {"name": "Boltzmann equation at a constant relaxation time, on r²SCAN's bands with spin–orbit coupling", "program": "The DFT code and BoltzTraP2 26.3.1", "known_error": "In our tests on 18 doped crystals with gaps under 1 eV in r²SCAN, it missed 76 measured coefficients by 24 μV/K in the median, and nine in ten by under 100. Our checks add no k-points between the lines that a note describes, so a value can occasionally be off by several times what they show, above all where many bands cross near an edge, as in a supercell."}, "notes": ["Each mass is that of one parabolic band with as many electrons and the same conductivity or Seebeck coefficient. Those are of the electrons alone, and count the undoped crystal's own among them.", "While one sign of carrier conducts, the coefficient depends on how the relaxation time changes with energy, and not on its length. The second set of values has scattering in proportion to the density of states, which in doped crystals missed measurements by more, nearly always falling short, and sometimes had the wrong sign.", "Doping only moves the Fermi level in the static crystal's bands, which is crude at 10²¹ per cm³. Phonon drag and polarons are left out, and whether the crystal can be so doped or so heated isn't calculated."], "caution": "Some of these results are doubtful; see the notes after them.", "structure": {"cell": {"a": 4.155, "c": 14.911}, "sites": [["Ca", "1a", 0, 0, 0], ["Ca", "2c", 0, 0, 0.2661], ["Cu", "2d", "1/3", "2/3", 0.1347], ["Zn", "2d", "1/3", "2/3", 0.5616], ["As", "2d", "1/3", "2/3", 0.3876], ["As", "2d", "1/3", "2/3", 0.8669]], "relaxed_in": "r²SCAN", "starting_structure": "a calculated one from the Open Quantum Materials Database"}, "values": {"net_doping_per_cm3": [1e+18, 1e+19, 1e+20, 1e+21], "seebeck_coefficient_microvolt_per_K": {"300 K": [-346, -204, -115, -57], "600 K": [-16, -204, -212, -106], "900 K": [21, -29, -236, -147]}, "seebeck_coefficient_with_scattering_by_density_of_states_microvolt_per_K": {"300 K": [-284, -133, 38, -14], "600 K": [51, -69, -51, -17], "900 K": [110, 92, -38, -26]}, "seebeck_coefficient_by_axis_microvolt_per_K": {"a": {"300 K": [-343, -199, -109, -56], "600 K": [-3, -192, -206, -107], "900 K": [36, -13, -228, -148]}, "c": {"300 K": [-550, -458, -196, -61], "600 K": [-302, -398, -275, -101], "900 K": [-320, -338, -311, -140]}}, "conductivity_over_relaxation_time_1e18_per_ohm_m_s": {"300 K": [0.15, 1.3, 7.3, 41], "600 K": [0.87, 1.1, 5.9, 40], "900 K": [3.0, 2.9, 5.4, 37]}, "conductivity_over_relaxation_time_by_axis_1e18_per_ohm_m_s": {"a": {"300 K": [0.22, 1.9, 10, 54], "600 K": [1.2, 1.5, 8.1, 52], "900 K": [4.3, 4.2, 7.4, 49]}, "c": {"300 K": [0.0064, 0.074, 1.7, 16], "600 K": [0.11, 0.19, 1.6, 15], "900 K": [0.39, 0.46, 1.5, 13]}}, "undoped_seebeck_coefficient_microvolt_per_K": {"300 K": -60, "600 K": 13, "900 K": 26}, "undoped_seebeck_coefficient_with_scattering_by_density_of_states_microvolt_per_K": {"300 K": 4, "600 K": 67, "900 K": 112}, "undoped_seebeck_coefficient_by_axis_microvolt_per_K": {"a": {"300 K": -64, "600 K": 25, "900 K": 41}, "c": {"300 K": 95, "600 K": -278, "900 K": -318}}, "undoped_conductivity_over_relaxation_time_1e18_per_ohm_m_s": {"300 K": 0.057, "600 K": 0.88, "900 K": 3.0}, "undoped_conductivity_over_relaxation_time_by_axis_1e18_per_ohm_m_s": {"a": {"300 K": 0.084, "600 K": 1.3, "900 K": 4.3}, "c": {"300 K": 0.0043, "600 K": 0.11, "900 K": 0.39}}, "undoped_carriers_of_each_sign_per_cm3": {"300 K": 2.3e+17, "600 K": 5.2e+18, "900 K": 2.2e+19}, "fermi_level_above_the_conduction_band_bottom_eV": {"300 K": [-0.06, 0.01, 0.1, 0.26], "600 K": [-0.11, -0.07, 0.05, 0.24], "900 K": [-0.14, -0.13, -0.02, 0.21]}, "conductivity_mass_in_electron_masses": {"300 K": [0.2, 0.22, 0.38, 0.68], "600 K": [0.39, 0.4, 0.48, 0.71], "900 K": [0.55, 0.56, 0.59, 0.76]}, "seebeck_mass_in_electron_masses": {"300 K": [0.43, 0.46, 0.92, 1.9], "600 K": [0.9, 0.93, 1.2, 1.9], "900 K": [1.4, 1.4, 1.5, 2.0]}, "highest_power_factor_over_relaxation_time_1e10_W_per_m_K2_s": {"300 K": 13, "600 K": 45, "900 K": 80}, "doping_at_that_power_factor_per_cm3": {"300 K": 1e+21, "600 K": 1e+21, "900 K": 1e+21}, "seebeck_coefficient_at_that_power_factor_microvolt_per_K": {"300 K": -57, "600 K": -106, "900 K": -147}, "with_a_coefficient_of_at_least_100_microvolt_per_K": {"highest_power_factor_over_relaxation_time_1e10_W_per_m_K2_s": {"300 K": 11}, "doping_at_that_power_factor_per_cm3": {"300 K": 2e+20}, "seebeck_coefficient_at_that_power_factor_microvolt_per_K": {"300 K": -101}}, "gap_of_these_bands_eV": 0.17}, "ground_state": {"method": "r²SCAN", "program": "dft", "energy_above_hull_meV_per_atom": 0, "magnetic_order": "none"}, "notes_on_the_results": {"notes": ["The undoped crystal's own electrons and holes change the coefficient by 10 μV/K or more up to 10¹⁸ per cm³ at 300 K, up to 10¹⁹ at 600 K and up to 10²⁰ at 900 K, and the second set's often at heavier doping and lower temperature too. Those values, of which some even have their sign reversed, hang on the gap, and on giving electrons and holes the same relaxation time. r²SCAN usually makes a gap too narrow. HSE06 gives these bands a gap of 0.61 eV.", "The bands have a gap of 0.17 eV, against a gap of 0.21 eV without spin–orbit coupling.", "The sums count the calculated bands' states within 1.2 eV of the band edges, with BoltzTraP2's limit on the Fermi function's argument (fd._FD_XMAX) set to 60. For the second set, our script finds the mean squared velocity at each energy in bins of 0.005 meV, on up to eight randomly shifted k-meshes.", "BoltzTraP2 interpolated the bands from 1,179 k-points that symmetry leaves distinct, and misses further points near the edges by about 1 meV. The crystal's lattice planes lie up to 14.9 Å apart, so each k-point near a band edge was put on a line of 16 across the zone, at right angles to those planes. As a check, the sums were repeated with lines of half as many, and with a Fourier series that is smoother from one line to the next, and on a coarser mesh of the interpolated bands, each time with other random shifts. That changes the given tables of Seebeck coefficients and conductivities by 1% or less, with a coefficient's size taken as at least 86 μV/K and at most 500.", "The undoped values hang on the gap, and the coefficient above all on the assumption that electrons and holes have the same relaxation time. At 300 K the two sets disagree even in its sign, so the bands alone don't settle it.", "The values without an axis are for grains of all orientations side by side. It can conduct under 5% as well along c as it does at best, so the coefficient there is of little use, and a few carriers of the other sign can set it.", "The highest power factor is sought among the dopings of 10¹⁷ to 10²¹ per cm³ that give the coefficient the carriers' own sign, and leave the Fermi level within 0.5 eV of the gap. At 300, 600 and 900 K it is still rising at one of those limits. At 300 K its coefficient is under 100 μV/K in size, so the carriers' own conduction of heat would leave a poor thermoelectric.", "The remaining notes are on the crystal's structure and ground state.", "In r²SCAN, a gap as narrow as this crystal's is often half the real one, or less."]}, "run_times": {"this_property": ["r²SCAN+SOC single point with band energies, 4 runs (11 atoms, 98 k-points): from 15 s (bands at 41 k-points) to 26 s (bands at 98 k-points) on 16 vCPUs, summing to 84 s.", "r²SCAN+SOC single point with band energies, 4 runs (11 atoms, 98 k-points): from 51 s to 3.1 min (both of those: bands at 247 k-points) on 16 vCPUs (Intel Xeon), summing to 7.2 min.", "BoltzTraP2, band interpolation and Boltzmann transport, 4 runs (11 atoms, 10 bands): from 26 s (599 irreducible k-points) to 68 s (1,179 irreducible k-points) on 4 vCPUs, summing to 3.0 min.", "Together these used 2.5 vCPU-hours."]}}